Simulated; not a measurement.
{"formula": "C20H24Cl4N6Zn2", "space_group": "P-1", "property": "electric field gradients and quadrupole couplings", "method": {"name": "r²SCAN+rVV10", "program": "dft", "known_error": "In our tests on 74 crystals, 83 quadrupole couplings of various elements lay typically 10% from the measured ones, and within 25% four times in five, though small ones can be far off."}, "notes": ["The gradients are for atoms at rest. Vzz is the tensor's principal value of largest size. A coupling is the size of eQVzz/h, for the isotope's tabulated quadrupole moment Q (Stone, IAEA, INDC(NDS)-0833, 2021). A site's number counts its element's sites in the structure's order.", "Our tests had no ²H, and no ¹⁴N in a molecule. Where water or a CH₃, NH₃ or NH₄ group turns, a measured coupling is an average, and can be far smaller.", "The remaining notes are on the crystal's structure and ground state.", "In a crystal of molecules, the gap in r²SCAN+rVV10 was typically 35 to 45% narrower than by G₀W₀ in our tests."], "caution": "Some of these results are doubtful; see the notes after them.", "structure": {"cell": {"a": 7.204, "b": 9.335, "c": 9.604, "alpha": 108.66, "beta": 91.57, "gamma": 92.08}, "sites": [["N", "2i", 0.0038, 0.3011, 0.1175], ["N", "2i", 0.2578, 0.923, 0.9746], ["N", "2i", 0.4452, 0.8232, 0.2559], ["H", "2i", -0.0103, 0.5422, 0.3622], ["H", "2i", 0.0762, 0.195, 0.7547], ["H", "2i", 0.165, 0.9705, 0.187], ["H", "2i", 0.2248, 0.603, 0.3571], ["H", "2i", 0.1705, 0.431, 0.3904], ["H", "2i", 0.2495, 0.1281, 0.491], ["H", "2i", 0.2997, 0.4238, 0.8444], ["H", "2i", 0.3273, 0.5648, 0.1121], ["H", "2i", 0.3702, 0.3062, 0.5148], ["H", "2i", 0.3922, 0.1146, 0.9522], ["H", "2i", 0.4045, 0.1041, 0.1341], ["H", "2i", 0.4694, 0.1356, 0.4116], ["Zn", "2i", 0.1963, 0.7711, 0.769], ["C", "2i", 0.0113, 0.7774, 0.0278], ["C", "2i", 0.0935, 0.2616, 0.87], ["C", "2i", 0.123, 0.4211, 0.1674], ["C", "2i", 0.1284, 0.5047, 0.328], ["C", "2i", 0.1524, 0.9014, 0.0716], ["C", "2i", 0.2177, 0.3869, 0.9206], ["C", "2i", 0.2332, 0.4661, 0.0694], ["C", "2i", 0.3857, 0.1877, 0.5059], ["C", "2i", 0.407, 0.0383, 0.0172], ["C", "2i", 0.4801, 0.1805, 0.6374], ["Cl", "2i", 0.109, 0.8818, 0.6083], ["Cl", "2i", 0.4077, 0.5987, 0.6994]], "relaxed_in": "r²SCAN+rVV10", "starting_structure": "a measured one from the Crystallography Open Database"}, "values": {"sites": {"N1": {"Vzz_1e21_V_per_m2": -5.91, "asymmetry": 0.09, "isotope": "14N", "quadrupole_coupling_size_MHz": 2.92, "highest_NQR_line_MHz": 2.26}, "N2": {"Vzz_1e21_V_per_m2": -6.17, "asymmetry": 0.1, "isotope": "14N", "quadrupole_coupling_size_MHz": 3.05, "highest_NQR_line_MHz": 2.36}, "N3": {"Vzz_1e21_V_per_m2": -7.55, "asymmetry": 0.01, "isotope": "14N", "quadrupole_coupling_size_MHz": 3.73, "highest_NQR_line_MHz": 2.81}, "H1": {"Vzz_1e21_V_per_m2": 2.74, "asymmetry": 0.03, "isotope": "2H", "quadrupole_coupling_size_MHz": 0.19, "highest_NQR_line_MHz": 0.144}, "H2": {"Vzz_1e21_V_per_m2": 2.79, "asymmetry": 0.07, "isotope": "2H", "quadrupole_coupling_size_MHz": 0.193, "highest_NQR_line_MHz": 0.148}, "H3": {"Vzz_1e21_V_per_m2": 2.65, "asymmetry": 0.07, "isotope": "2H", "quadrupole_coupling_size_MHz": 0.183, "highest_NQR_line_MHz": 0.141}, "H4": {"Vzz_1e21_V_per_m2": 2.83, "asymmetry": 0.04, "isotope": "2H", "quadrupole_coupling_size_MHz": 0.195, "highest_NQR_line_MHz": 0.149}, "H5": {"Vzz_1e21_V_per_m2": 2.8, "asymmetry": 0.04, "isotope": "2H", "quadrupole_coupling_size_MHz": 0.194, "highest_NQR_line_MHz": 0.147}, "H6": {"Vzz_1e21_V_per_m2": 2.68, "asymmetry": 0.04, "isotope": "2H", "quadrupole_coupling_size_MHz": 0.185, "highest_NQR_line_MHz": 0.141}, "H7": {"Vzz_1e21_V_per_m2": 2.72, "asymmetry": 0.05, "isotope": "2H", "quadrupole_coupling_size_MHz": 0.188, "highest_NQR_line_MHz": 0.143}, "H8": {"Vzz_1e21_V_per_m2": 2.78, "asymmetry": 0.06, "isotope": "2H", "quadrupole_coupling_size_MHz": 0.192, "highest_NQR_line_MHz": 0.147}, "H9": {"Vzz_1e21_V_per_m2": 2.69, "asymmetry": 0.05, "isotope": "2H", "quadrupole_coupling_size_MHz": 0.186, "highest_NQR_line_MHz": 0.142}, "H10": {"Vzz_1e21_V_per_m2": 2.63, "asymmetry": 0.05, "isotope": "2H", "quadrupole_coupling_size_MHz": 0.182, "highest_NQR_line_MHz": 0.139}, "H11": {"Vzz_1e21_V_per_m2": 2.63, "asymmetry": 0.08, "isotope": "2H", "quadrupole_coupling_size_MHz": 0.182, "highest_NQR_line_MHz": 0.14}, "H12": {"Vzz_1e21_V_per_m2": 2.77, "asymmetry": 0.05, "isotope": "2H", "quadrupole_coupling_size_MHz": 0.192, "highest_NQR_line_MHz": 0.146}, "Zn": {"Vzz_1e21_V_per_m2": 4.6, "asymmetry": 0.33, "isotope": "67Zn", "quadrupole_coupling_size_MHz": 13.6, "highest_NQR_line_MHz": 3.99}, "C1": {"Vzz_1e21_V_per_m2": -2.29, "asymmetry": 0.89}, "C2": {"Vzz_1e21_V_per_m2": 3.28, "asymmetry": 0.12}, "C3": {"Vzz_1e21_V_per_m2": 3.52, "asymmetry": 0.71}, "C4": {"Vzz_1e21_V_per_m2": 1.03, "asymmetry": 0.52}, "C5": {"Vzz_1e21_V_per_m2": 4.13, "asymmetry": 0.25}, "C6": {"Vzz_1e21_V_per_m2": 4.22, "asymmetry": 0.12}, "C7": {"Vzz_1e21_V_per_m2": 3.27, "asymmetry": 0.19}, "C8": {"Vzz_1e21_V_per_m2": 2.17, "asymmetry": 0.1}, "C9": {"Vzz_1e21_V_per_m2": 2.72, "asymmetry": 0.58}, "C10": {"Vzz_1e21_V_per_m2": -4.14, "asymmetry": 0.02}, "Cl1": {"Vzz_1e21_V_per_m2": 12.0, "asymmetry": 0.12, "Vzz_axis": "towards a neighbouring Zn", "isotope": "35Cl", "quadrupole_coupling_size_MHz": 23.7, "highest_NQR_line_MHz": 11.9}, "Cl2": {"Vzz_1e21_V_per_m2": 11.8, "asymmetry": 0.15, "Vzz_axis": "towards a neighbouring Zn", "isotope": "35Cl", "quadrupole_coupling_size_MHz": 23.3, "highest_NQR_line_MHz": 11.7}}}, "ground_state": {"method": "r²SCAN+rVV10", "program": "dft", "energy_above_hull_meV_per_atom": 196, "magnetic_order": "none"}, "notes_on_the_results": {"notes": ["By Löwdin's projections, Cl1's p orbital along the axis of Vzz holds 1.79 electrons, and the two across it 1.96 each on average; Cl2's p orbital along the axis of Vzz holds 1.80 electrons, and the two across it 1.95 each on average. These counts move charge from anions to cations, so they compare only between sites with like neighbours, and to about 0.03 electron. In our tests an imbalance of under 0.2 electron followed the gradient poorly.", "Where the asymmetry is near 1, Vzz's sign and axis say little."]}, "run_times": {"this_property": ["r²SCAN+rVV10 single point with electric field gradients (56 atoms, 60 k-points): 26 s on 16 vCPUs (AMD EPYC).", "r²SCAN+rVV10 single point (56 atoms, 60 k-points): 40 s on 16 vCPUs (AMD EPYC).", "Together these used 18 vCPU-minutes."]}}